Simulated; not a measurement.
{"formula": "Fr3Ca2Cl7", "space_group": "I4/mmm", "property": "spin–orbit splittings at the band edges", "method": {"name": "r²SCAN with spin–orbit coupling", "program": "our DFT code", "known_error": "In our tests on 11 semiconductors with no atom heavier than tellurium, r²SCAN's split-off energies were typically 5% under the measured ones (in Carrier and Wei, arXiv:cond-mat/0403409), while its gaps are usually too narrow, and its spin splittings have had only one test against measurement (Sakano et al., arXiv:1205.3005)."}, "notes": ["The bands, and so the gap, were made self-consistent with spin–orbit coupling, with no atom moved.", "The crystal has an inversion, which with time reversal keeps every level twofold, so no band's spins are split.", "Coordinates of k are in the reciprocal axes of the conventional cell.", "The remaining notes are on the crystal's structure and ground state.", "Nearly all the compounds of Fr from which the hull is built are copies of like elements' compounds, so a missing competing phase is likelier than usual.", "The gap of a halide in r²SCAN+rVV10 is typically 25 to 35% too narrow, by our tests."], "structure": {"cell": {"a": 5.375, "c": 28.159}, "sites": [["Fr", "2a", 0, 0, 0], ["Fr", "4e", 0, 0, 0.1833], ["Ca", "4e", 0, 0, 0.4033], ["Cl", "2b", 0, 0, 0.5], ["Cl", "4e", 0, 0, 0.3075], ["Cl", "8g", 0, 0.5, 0.0942]], "relaxed_in": "r²SCAN+rVV10", "starting_structure": "a guess, made by putting other elements into another crystal's structure, with its cell estimated from like compounds, by learned potentials and a fit to DFT's volumes"}, "values": {"r²SCAN_gap_without_the_coupling_eV": 5.67, "r²SCAN_gap_with_the_coupling_eV": 5.66, "valence_top_at": "zone-boundary point k = (0, 0, 1)", "conduction_bottom_at": "Γ", "valence_spin_splitting_meV": 0, "valence_spin_splitting_coefficient_α_eV_Å": 0, "conduction_spin_splitting_meV": 0, "conduction_spin_splitting_coefficient_α_eV_Å": 0}, "ground_state": {"method": "r²SCAN+rVV10", "program": "our DFT code", "energy_above_hull_meV_per_atom": 3, "magnetic_order": "none"}, "repeats": [{"of": "a study of the band edges with spin–orbit coupling", "report": ["VASP calculated the crystal again in r²SCAN with spin–orbit coupling, self-consistently and with no atom moved. VASP's levels were taken at the k-points of our DFT code's edges. The bands without the coupling are our DFT code's.", "Band gap with the coupling: 5.65 eV, indirect, from the zone-boundary point k = (0, 0, 1) to Γ. At the conduction edge's k-point the direct gap is only 24 meV wider. Here k is in the reciprocal axes of the conventional cell.", "Without the coupling, neither edge is a threefold level that lies clear of the other bands, so no split-off energy is given.", "The crystal has an inversion, which with time reversal keeps every level twofold, so no band's spins are split."]}], "notes_on_the_results": {"notes": ["Without the coupling, neither edge is a threefold level that lies clear of the other bands, so no split-off energy is given."]}, "run_times": {"this_property": ["Our DFT code, r²SCAN single point, 2 runs (12 atoms): 11 s (25 k-points) and 24 s (100 k-points) on 4 vCPUs (Intel Xeon).", "Our DFT code, r²SCAN single point with band energies, 2 runs (12 atoms, 25 k-points): 11 s (bands at 7 k-points) and 24 s (bands at 30 k-points) on 4 vCPUs (Intel Xeon).", "Our DFT code, r²SCAN+SOC single point with band energies (12 atoms, 25 k-points, with a search for the band edges over many further k-points): 3.4 min on 16 vCPUs (Intel Xeon).", "Together these used 59 vCPU-minutes."]}}